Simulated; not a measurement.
{"formula": "Ba2PdPtAu6", "space_group": "C2/m", "property": "electric field gradients and quadrupole couplings", "method": {"name": "r²SCAN", "program": "our DFT code", "known_error": "These runs use's own PAW data, which differ from the ground state's."}, "notes": ["The gradients are for atoms at rest. Vzz is the tensor's principal value of largest size. A coupling is the size of eQVzz/h, for the isotope's tabulated quadrupole moment Q (Stone, IAEA, INDC(NDS)-0833, 2021). A site's number counts its element's sites in the structure's order.", "Spin–orbit coupling is left out, which can move the gradients at and beside Pt and Au. In our tests it moved some heavy elements' by next to nothing, and Bi's in Bi₂Se₃ by over half.", "We haven't compared a gradient at Pt with measurement, so the known error doesn't cover it."], "caution": "Some of these results are doubtful; see the notes after them.", "values": {"sites": {"Ba": {"Vzz_1e21_V_per_m2": 4.41, "asymmetry": 0.95, "isotope": "137Ba", "quadrupole_coupling_size_MHz": 25.1, "highest_NQR_line_MHz": 14.3}, "Pd": {"Vzz_1e21_V_per_m2": -9.11, "asymmetry": 0.43, "isotope": "105Pd", "quadrupole_coupling_size_MHz": 145, "highest_NQR_line_MHz": 42.2}, "Pt": {"Vzz_1e21_V_per_m2": -22.0, "asymmetry": 0.34}, "Au1": {"Vzz_1e21_V_per_m2": -32.7, "asymmetry": 0.33, "Vzz_axis": "along c", "isotope": "197Au", "quadrupole_coupling_size_MHz": 432, "highest_NQR_line_MHz": 220}, "Au2": {"Vzz_1e21_V_per_m2": -35.3, "asymmetry": 0.05, "Vzz_axis": "at 26° to its shortest bond (to Pt)", "isotope": "197Au", "quadrupole_coupling_size_MHz": 466, "highest_NQR_line_MHz": 233}}}, "structure": {"cell": {"a": 13.261, "b": 5.53, "c": 9.41, "beta": 134.9}, "sites": [["Ba", "4i", 0.4564, 0, 0.2084], ["Pd", "2a", 0, 0, 0], ["Pt", "2c", 0, 0, 0.5], ["Au", "4i", 0.1375, 0, 0.3865], ["Au", "8j", 0.2496, 0.2503, 0.7363]], "relaxed_in": "r²SCAN", "starting_structure": "a calculated one from the Alexandria database"}, "ground_state": {"method": "r²SCAN", "program": "our DFT code", "energy_above_hull_meV_per_atom": 36, "magnetic_order": "none"}, "notes_on_the_results": {"notes": ["By Löwdin's projections in our DFT code, Au1's d orbitals hold 9.71 electrons, and dxy + dx²−y² − (dxz + dyz)/2 − dz² is +0.06, with z along the axis of Vzz; Au2's d orbitals hold 9.71 electrons, and dxy + dx²−y² − (dxz + dyz)/2 − dz² is +0.06, with z along the axis of Vzz. These counts move charge from anions to cations, so they compare only between sites with like neighbours, and to about 0.03 electron. A positive imbalance makes Vzz more positive, but uneven p orbitals, which aren't counted, often outweigh it.", "The gradient at Pd and Pt is what is left of large parts that cancel. In our repeats of gradients over 0.3 × 10²¹ V/m² that passed our other checks, our DFT code's and VASP's sizes differed by over a quarter at 3 of 36 sites of Pd.", "The gradient at Au1 and Au2 is less sure than the known error says. Those of linear gold(I) were 11 to 38% too small, and those of square-planar gold(III) up to 1.9 mm/s off, most of all where the measured one is near zero.", "At Ba, Pd and Pt, a coarser mesh of k-points may change the gradient by up to a quarter, or by 0.04 × 10²¹ V/m² where it is small.", "Where the asymmetry is near 1, Vzz's sign and axis say little."]}, "run_times": {"this_property": ["Our DFT code, r²SCAN single point with electric field gradients (10 atoms, 1,944 k-points): 2.2 min on 16 vCPUs (Intel Xeon).", "Our DFT code, r²SCAN single point with electric field gradients on a coarser k-mesh as a check (10 atoms, 768 k-points): 3.5 min on 4 vCPUs (Intel Xeon).", "Our DFT code, r²SCAN single point (10 atoms, 360 k-points): 26 s on 16 vCPUs (AMD EPYC).", "Together these used 56 vCPU-minutes."]}}